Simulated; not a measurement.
{"formula": "Ba2PtAu6Bi", "space_group": "C2/m", "property": "orbital make-up of the electronic states", "method": {"name": "r²SCAN, with Löwdin's projections of the states", "program": "our DFT code", "known_error": "In our tests on 61 crystals, our DFT code and VASP agreed within 0.05 eV on a centre and 1 point on a share nine times in ten, but another choice of orbitals often changes a share by 10 to 60% of itself, and typically moves a centre by 0.1 eV, or by 0.3 for an early metal's d and 0.7 for a metal's p."}, "notes": ["Our DFT code projects the states on free atoms' orbitals, made orthogonal by Löwdin's method, and our own script averages over energy, so counts and shares are approximate.", "A shell's centre is the mean energy of the middle 80% of its filled states, over all its element's atoms, and its marks are the means around their 10% and 90% points. Its count includes its share of the bonds, so a formally empty shell has one too.", "Energies are from the Fermi level, and states are counted down to −12 eV, or −17 for Ba 5p, Bi 6s and Bi 6p. A shell may have gaps between its marks, so its centre is a mean and needn't be a level. Weight in a distant band can pull a mark far out, and the centre too.", "Densities of states are of both spins, and are converged to about 5%, except beside narrow peaks and in dips. Those at the Fermi level are averaged over about 0.1 eV, so beside a steep edge they take in its tail.", "The empty d shell of Ba is projected on for the shares, and not for the counts.", "The d shell of Ba is wide enough to take in part of the neighbours' states, so its weight at the Fermi level can be too high."], "caution": "Some of these results are doubtful; see the notes after them.", "structure": {"cell": {"a": 13.58, "b": 5.562, "c": 9.724, "beta": 134.18}, "sites": [["Ba", "4i", 0.2651, 0, 0.7307], ["Pt", "2a", 0, 0, 0], ["Au", "4i", 0.2441, 0, 0.0882], ["Au", "8j", 0.0077, 0.2484, 0.7683], ["Bi", "2d", 0, 0.5, 0.5]], "relaxed_in": "r²SCAN", "starting_structure": "a calculated one from the Alexandria database"}, "values": {"filled_shells": {"Ba 5p": {"electrons_per_atom": 6.0, "centre_eV": -13.95, "lower_mark_eV": -14.0, "upper_mark_eV": -13.8}, "Pt 5d": {"electrons_per_atom": 9.3, "centre_eV": -2.61, "lower_mark_eV": -5.3, "upper_mark_eV": -1.4}, "Au 5d": {"electrons_per_atom": 9.8, "centre_eV": -4.44, "lower_mark_eV": -5.9, "upper_mark_eV": -2.8}, "Bi 6s": {"electrons_per_atom": 1.9, "centre_eV": -11.06, "lower_mark_eV": -11.7, "upper_mark_eV": -4.2}, "Bi 6p": {"electrons_per_atom": 3.9, "centre_eV": -2.9, "lower_mark_eV": -6.4, "upper_mark_eV": -0.6}}, "states_at_the_fermi_level_per_eV_per_atom": 0.33, "mean_states_per_eV_per_atom_in_ranges_from_the_fermi_level": {"−1.5 to 0 eV": 0.39, "−0.3 to 0 eV": 0.31, "0 to 0.3 eV": 0.36, "0 to 1.5 eV": 0.43}, "shares_at_the_fermi_level_percent": {"Ba 5d": 20, "Au 5d": 14, "Bi 6p": 13, "Pt 5d": 10, "Bi 6s": 1, "the rest": 44}, "states_at_the_fermi_level_per_eV_per_atom_of_its_element": {"Ba 5d": 0.32, "Pt 5d": 0.33, "Au 5d": 0.075, "Bi 6s": 0.022, "Bi 6p": 0.41}}, "ground_state": {"method": "r²SCAN", "program": "our DFT code", "energy_above_hull_meV_per_atom": 107, "magnetic_order": "none"}, "notes_on_the_results": {"notes": ["Within 1.5 eV of the Fermi level the density of states, per eV and atom and averaged over about 0.1 eV, is highest (0.52) at the upper end of that range. Within 1.5 eV of the Fermi level it is lowest (0.28) at −0.30 eV.", "The rest of the states lies in shells that aren't named, such as most elements' outer s, or in no orbital, as between the atoms. At the Fermi level it is so large that the named shells are a poor description. Most metals' empty p shells aren't projected on, so their neighbours' counts and shares take in part of that weight.", "These states are calculated without spin–orbit coupling, which would split Au 5d, Ba 5p, Bi 6p and Pt 5d."]}, "run_times": {"this_property": ["Our DFT code, r²SCAN single point with density of states, 2 runs (10 atoms, 8×8×8 k-mesh, 14×14×14 k-mesh for the density of states): 1.8 to 2.1 min each on 16 vCPUs (Intel Xeon).", "Of these, the runs added for the analysis of the shells (methods run: r²SCAN) used 29 vCPU-minutes.", "Of these, the runs added for the analysis of the Fermi level (methods run: r²SCAN) used 34 vCPU-minutes.", "A calculation may also rest on runs that weren't added for it."]}}